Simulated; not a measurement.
{"property": "formation energy and charge levels of a defect in a 2D semiconductor or insulator", "host": "monolayer WS₂ (2H)", "formula": "WS2", "defect": "an adatom of Te", "symbol": "Te_ad", "series": ["Adatoms on monolayer WS₂, with what is put in changing", "Monolayers with Te as an adatom, with the host changing"], "method": "Plane-wave PAW DFT in our DFT code, on a free-standing monolayer that repeats only in its plane, with no symmetry and no vibrations. r²SCAN+rVV10 made 72 rough relaxations in a cell of 48 sites at one k-point, from different sites, remade bonds, random moves and net spins, and from the lowest neutral shapes among 120 relaxations in the learned potential PET-MAD and in another. r²SCAN+rVV10 relaxed the lowest few at each charge in the main cell of 108 sites at Γ, and HSE06, which has no dispersion here, relaxed the lowest few of those, and each charge's shape at the next. r²SCAN+rVV10 also tried HSE06's lowest. rev-vdW-DF2 relaxed only r²SCAN+rVV10's lowest, or failing that HSE06's. Each of these three functionals has its own lattice, which is held. Forces were brought under 0.025 eV/Å. The charges from −2 to +2 were tried. The screened hybrid is a single point on HSE06's structure. It is r²SCAN with a share of exact exchange that follows the sheet's calculated screening, from 7% at short range to 100% at long range. Spin–orbit coupling is only in the values that name it, which are single points with any moment along the normal. Each listed charge's lowest state in the main cell was tested by our DFT code's search for lower electronic states. A charged cell is corrected to a lone defect by our own form of the dielectric-slab correction (after Komsa and others, Phys. Rev. X 4, 031044), with r²SCAN+rVV10's static polarisabilities and the far atoms' potentials.", "lab_check_and_known_error": "This kind missed its lab check for levels, sites and ionisation energies, and passed it for the type of doping. The levels were measured by tunnelling in Mo and W dichalcogenides on substrates, while these sheets are free, and are themselves uncertain by 0.1 to 0.35 eV. With spin–orbit shifts added, HSE06's one-electron levels missed 21 measured depths by 0.30 eV on average (14% of the gap, against a mark of 10%), mostly by being shallower, and ordered 87% of clearly different pairs rightly. Its charge transition levels missed 12 by 0.29 eV (15%), the screened hybrid's by 0.27 (14%), and both ordered only 55% rightly. HSE06 had the measured type of doping in 24 of 26 cases, and the site, shape or spin in 10 of 14, some of them measured on thicker crystals, and two hosts' ionisation energies missed by 3% on average. Before doubtful measurements were set aside those were 25 of 29, 10 of 15 and, for three hosts, 6%. No formation energy was checked against a measurement. In r²SCAN+rVV10, and mostly in Mo and W dichalcogenides, a cell about twice as large moved formation energies and levels by 0.02 eV on average (under 1% of the mean energy or gap), though a shallow carrier's can move by 0.2. In that functional VASP repeated 49 formation energies to 0.02 eV on average (0.7% of their mean size), and 99 levels to under 0.01 eV (0.3% of the gap). In 59 cases from across this kind, a search with three times the starts found an HSE06 state that was over 0.1 eV lower (4% of a typical gap) at 10 of 195 charges, by up to 0.85 eV, though at none in a Mo or W dichalcogenide.", "definitions": "A defect counts as named while its guests stay near their sites and no other atom leaves its own by most of a bond. Other defects of the same atoms, such as swaps, weren't searched in full. Charge transition levels are thermodynamic, between the lowest shapes and spins found at each charge, and include the weakly screened energy of charging a sheet in vacuum. Of the band gaps, only the screened hybrid's and G₀W₀'s have that energy too, so a level just beyond another method's edge (a negative depth) can be inside a free sheet's gap. The screened hybrid's depths can be a few tenths of an eV too large, as its gap is mostly wider than G₀W₀'s and lacks spin–orbit coupling. A substrate or a dielectric would narrow the gap, and make donors and acceptors shallower. A carrier spreads over the cell if its mean weight on the outer half of the atoms is over 60% of that on all. A charge that is only such a carrier isn't counted, and a method that doesn't hold a charge has no value for its levels. A defect that is positive at mid-gap acts as a donor, and one that is negative as an acceptor, while a neutral one may still be a deep trap. There two charges are given where a level lies within 0.1 eV, and a neutral defect's spread carrier counts as given up. The screening length is 2π times the in-plane polarisability. One-electron levels are Kohn–Sham eigenvalues above that method's valence band, aligned by the far atoms with no charge correction. They're among the ten bands on either side of the last filled one, less those that spread over the cell. Without spin or spin–orbit coupling each holds two electrons. HSE06's solid reservoirs have r²SCAN+rVV10's cells, which are scaled to its own minimum unless they hold layers, chains or molecules. In a limit that is rich in one of the host's elements, the monolayer sets the other's, and no further compound is considered. A method in which the monolayer is unstable against its elements has no such limits. Heights count from the bent sheet, and nearest atoms are in Å from the defect's middle, with z along the normal. Moments are Hirshfeld's. A small v is a vacancy.", "notes": ["At the charge +2, HSE06 didn't hold a further hole at the defect.", "In HSE06 the level to the charge -2 lies well inside the conduction band, and isn't listed.", "In the screened hybrid the charge -1 is stable over less than 0.15 eV, which is within the method's error."], "host_values": {"lattice_constants_Å": {"HSE06": [3.159], "r²SCAN+rVV10": [3.17], "rev-vdW-DF2": [3.173]}, "bonds_in_HSE06_Å": {"W–S": [2.4]}, "band_gap_eV": {"HSE06": 2.36, "screened hybrid": 2.93, "r²SCAN+rVV10": 1.97, "rev-vdW-DF2": 1.86, "r²SCAN+rVV10 with spin–orbit coupling": 1.71, "G₀W₀ from r²SCAN, on HSE06's structure": 2.7}, "valence_band_from_the_vacuum_eV": {"HSE06": -6.11, "screened hybrid": -6.43, "r²SCAN+rVV10": -5.95, "rev-vdW-DF2": -5.93, "r²SCAN+rVV10 with spin–orbit coupling": -5.72}, "static_screening_length_in_r²SCAN+rVV10_Å": 37.7, "formation_energy_eV_per_formula_unit": {"HSE06": -2.74, "r²SCAN+rVV10": -2.55, "rev-vdW-DF2": -2.49}}, "formation_energy_when_neutral_eV": {"from solid Te (P3_121)": {"HSE06": 1.64, "r²SCAN+rVV10": 1.62, "rev-vdW-DF2": 1.57}}, "energy_released_as_the_free_neutral_atom_joins_the_sheet_eV": {"HSE06": 0.54, "r²SCAN+rVV10": 0.88, "rev-vdW-DF2": 1.07}, "charge_with_the_Fermi_level_at_mid_gap": {"HSE06": "0", "screened hybrid": "0", "r²SCAN+rVV10": "0", "rev-vdW-DF2": "0"}, "charges_stable_within_the_gap": {"HSE06": [0], "screened hybrid": [1, 0, -1]}, "charge_transition_levels": [{"transition": "(+1/0)", "from_the_vacuum_eV": {"HSE06": -6.25, "screened hybrid": -6.26, "r²SCAN+rVV10": -6.18, "rev-vdW-DF2": -6.18, "r²SCAN+rVV10 with spin–orbit coupling": -5.99}, "above_the_valence_band_eV": {"HSE06": -0.14, "screened hybrid": 0.17, "r²SCAN+rVV10": -0.23, "rev-vdW-DF2": -0.25, "r²SCAN+rVV10 with spin–orbit coupling": -0.26}, "below_the_conduction_band_eV": {"HSE06": 2.5, "screened hybrid": 2.76, "r²SCAN+rVV10": 2.2, "rev-vdW-DF2": 2.11, "r²SCAN+rVV10 with spin–orbit coupling": 1.98}}, {"transition": "(0/-1)", "from_the_vacuum_eV": {"HSE06": -3.47, "screened hybrid": -3.57, "r²SCAN+rVV10": -3.64, "rev-vdW-DF2": -3.82, "r²SCAN+rVV10 with spin–orbit coupling": -3.66}, "above_the_valence_band_eV": {"HSE06": 2.65, "screened hybrid": 2.86, "r²SCAN+rVV10": 2.31, "rev-vdW-DF2": 2.11, "r²SCAN+rVV10 with spin–orbit coupling": 2.06}, "below_the_conduction_band_eV": {"HSE06": -0.28, "screened hybrid": 0.07, "r²SCAN+rVV10": -0.34, "rev-vdW-DF2": -0.25, "r²SCAN+rVV10 with spin–orbit coupling": -0.35}}], "agreement_of_the_methods": "HSE06, r²SCAN+rVV10 and rev-vdW-DF2 agree on the sign of the formation energy from the elements, and span 0.07 eV, or 4% of the largest. HSE06, screened hybrid, r²SCAN+rVV10 and rev-vdW-DF2 agree on its charge at mid-gap. From the vacuum, the 4 functionals' (+1/0) levels span 0.08 eV, or 3% of HSE06's gap. From the vacuum, the 4 functionals' (0/-1) levels span 0.35 eV, or 15% of HSE06's gap.", "states": [{"charge": 1, "method": "HSE06", "net_spin_μB": 1, "structure": "One Te lies 2.33 Å beyond the sheet's outer plane of atoms, in line with a site of S along the normal, with 1 S at 2.38 Å.", "largest_moments_μB": ["Te 0.76", "W 0.06"], "Bader_charges_e": ["Te +0.44"], "one_electron_levels_in_the_gap_eV": {"HSE06": ["1.71: up, empty, 40% on Te, 35% on S, 25% on W", "0.29: down, empty, 68% on Te, 16% on S, 16% on W", "1.88: down, empty, 37% on Te, 36% on S, 27% on W"], "r²SCAN+rVV10 with spin–orbit coupling": ["0.05: empty", "1.47: empty", "1.54: empty"]}, "charge_correction_eV": 0.9, "nearest_atoms": ["Te 0.00 0.00 3.90", "S -0.11 0.06 1.51", "S 1.46 -2.67 1.57", "S 3.04 0.08 1.57", "S -1.72 -2.67 1.57", "S 1.46 2.83 1.57"]}, {"charge": 0, "method": "HSE06", "net_spin_μB": 0, "structure": "One Te lies 2.32 Å beyond the sheet's outer plane of atoms, in line with a site of S along the normal, with 1 S at 2.34 Å.", "Bader_charges_e": ["Te +0.04"], "one_electron_levels_in_the_gap_eV": {"HSE06": ["0.33 (×2): filled, 71% on Te, 16% on S, 14% on W"], "r²SCAN+rVV10 with spin–orbit coupling": ["0.33 (×2): filled"]}, "nearest_atoms": ["Te 0.00 0.00 3.87", "S 0.00 0.00 1.53", "S -1.58 2.73 1.56", "S 1.58 2.73 1.56", "S 3.16 0.00 1.56", "S -3.16 0.00 1.56", "S 1.58 -2.74 1.56", "S -1.58 -2.74 1.56"]}, {"charge": -1, "method": "HSE06", "net_spin_μB": 1, "structure": "One Te lies 2.52 Å beyond the sheet's outer plane of atoms, in line with a site of S along the normal, with 1 S at 2.48 Å.", "largest_moments_μB": ["Te 0.37", "S 0.08", "W 0.06", "W 0.06", "W 0.05"], "Bader_charges_e": ["Te -0.28"], "one_electron_levels_in_the_gap_eV": {"HSE06": ["0.89 (×2): up, filled, 79% on Te, 13% on S, 8% on W", "1.96: up, filled, 36% on S, 33% on W, 31% on Te", "1.03 (×2): down, filled, 79% on Te, 13% on S, 8% on W"], "r²SCAN+rVV10 with spin–orbit coupling": ["0.35: filled", "0.45: filled", "0.79: filled", "0.89: filled", "1.53: filled"]}, "charge_correction_eV": 0.96, "nearest_atoms": ["Te 0.00 0.00 4.08", "S 0.01 -0.02 1.60", "S -1.56 2.71 1.56", "S -3.13 -0.01 1.56", "S 1.59 2.71 1.56", "S -1.56 -2.75 1.56", "S 3.16 -0.01 1.56", "S 1.59 -2.75 1.56"]}], "run_times": ["r²SCAN+rVV10 single point in our DFT code (48 atoms): 13 s on 4 vCPUs (AMD EPYC).", "r²SCAN+rVV10 rough relaxations of the search, up to eight in turn, in our DFT code, 12 runs (49 atoms): 162 to 7,261 s each on 4 vCPUs (AMD EPYC, Intel Xeon).", "relaxations with a learned potential, and not DFT (49 atoms): 6 s on one shared H100.", "relaxations with the learned potential PET-MAD, and not DFT (49 atoms): 97 s on 16 vCPUs (AMD EPYC).", "r²SCAN+rVV10 single point in our DFT code, 6 runs (108 to 109 atoms): 21 to 457 s each on 16 vCPUs (AMD EPYC, Intel Xeon).", "r²SCAN+rVV10 relaxation in our DFT code, 7 runs (109 atoms): 47 to 190 s each on 16 vCPUs (AMD EPYC, AMD EPYC 9755, Intel Xeon).", "HSE06 single point in our DFT code (108 atoms): 15 s on one H200.", "HSE06 relaxation in our DFT code, 10 runs (109 atoms): 14 to 30 s each on one H100.", "HSE06 search for a lower electronic state in our DFT code, 4 runs (109 atoms): 37 to 60 s each on one H100.", "r²SCAN+rVV10 search for a lower electronic state in our DFT code, 4 runs (109 atoms): 300 to 531 s each on 16 vCPUs (AMD EPYC, Intel Xeon).", "screened hybrid single point in our DFT code (108 atoms): 20 s on one H200.", "screened hybrid single point with a search for a lower electronic state in our DFT code, 4 runs (109 atoms): 41 to 102 s each on one H100.", "rev-vdW-DF2 single point in our DFT code (108 atoms): 19 s on 16 vCPUs (AMD EPYC).", "rev-vdW-DF2 relaxation with a search for a lower electronic state in our DFT code, 4 runs (109 atoms): 100 to 206 s each on 16 vCPUs (AMD EPYC, Intel Xeon).", "r²SCAN+rVV10 spin–orbit single point in our DFT code (108 atoms): 9 s on one H200.", "r²SCAN+rVV10 spin–orbit single point with a search for a lower electronic state in our DFT code, 4 runs (109 atoms): 27 to 30 s each on one H100."]}